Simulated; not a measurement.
{"formula": "Ni9Zn2Ge", "space_group": "P4/mmm", "property": "plasma frequency and Fermi velocity", "method": {"name": "r²SCAN", "program": "The DFT code and BoltzTraP2 26.3.1", "known_error": "In our tests on 28 metals, its plasma frequencies missed the measured ones by 13% in the median and were mostly too high, most of all in the magnets Fe and FeSn, at 1.7 and 2.6 times the measured."}, "notes": ["BoltzTraP2 interpolated the bands from 980 irreducible k-points. The sums over the Fermi surface are at 300 K, without spin–orbit coupling. The plasma frequency is Drude's, unscreened. All electrons are taken to have one mean free path λ, which isn't calculated. Correlations that make electrons heavier are left out.", "These are the figures of the magnetic order that is given, and can change much with that order.", "The remaining notes are on the crystal's structure and ground state.", "r²SCAN can give a metal moments that are too large, or that the real one lacks, and can choose the wrong order."], "structure": {"cell": {"a": 3.536, "c": 10.59}, "sites": [["Ni", "1a", 0, 0, 0], ["Ni", "2e", 0, 0.5, 0.5], ["Ni", "2g", 0, 0, 0.3323], ["Ni", "4i", 0, 0.5, 0.1655], ["Zn", "2h", 0.5, 0.5, 0.3341], ["Ge", "1c", 0.5, 0.5, 0]], "relaxed_in": "r²SCAN", "starting_structure": "a calculated one from the Alexandria database"}, "values": {"plasma_frequency_eV": 3.9, "rms_fermi_velocity_1e5_m_per_s": 3.24, "resistivity_times_mean_free_path_1e-16_ohm_m2": 12.3, "lowest_plasma_frequency_eV": 3.46, "highest_plasma_frequency_eV": 4.1, "resistivity_times_mean_free_path_along_best_axis_1e-16_ohm_m2": 11.0, "resistivity_times_mean_free_path_along_worst_axis_1e-16_ohm_m2": 16.2, "spin_polarisation_of_current_percent": 19}, "ground_state": {"method": "r²SCAN", "program": "dft", "energy_above_hull_meV_per_atom": 17, "magnetic_order": "ferromagnetic"}, "notes_on_the_results": {"notes": ["The plasma frequency is 4.10 eV in the ab plane and 3.46 along c, with a root mean square of 3.90.", "The resistivity times λ is 11.0 × 10⁻¹⁶ Ω m² in the ab plane and 16.2 along c, with a harmonic mean of 12.3.", "The mean plasma frequency is 3.00 eV for the majority spin and 2.49 eV for the minority spin, which add in squares. In these sums the two spins have 0.12 and 0.49 states per eV and atom, with root-mean-square velocities of 5.70 and 2.30 × 10⁵ m/s. With one relaxation time, the current's spin polarisation is 19%, in favour of the majority spin."]}, "run_times": {"this_property": ["r²SCAN single point with band energies, 9 runs (12 atoms, 726 k-points, spin-polarised): from 21 s (bands at 72 k-points) to 44 s (bands at 320 k-points) on 16 vCPUs (AMD EPYC), summing to 5.0 min.", "BoltzTraP2, band interpolation and Boltzmann transport, 4 runs (12 atoms): from 11 s (23 bands, 72 irreducible k-points) to 25 s (24 bands, 980 irreducible k-points) on 4 vCPUs (AMD EPYC), summing to 63 s.", "Together these used 84 vCPU-minutes."]}}